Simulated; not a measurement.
{"series": "Ions by the loss of OiPr from InHₙ(OiPr), in the gas", "what_changes": "the number of H ligands, n", "about": "These values are gathered from the members' own records, and the series may have further members that aren't given here. A pair of members is compared in the methods that have both. The methods disagree on it if two put it in opposite orders, each by more than any stated margin, and it's otherwise too close to tell if one is within that margin. Signs are counted likewise. A percentage is null where the mean size is within the margin. Agreement between methods doesn't show that they're right.", "quantities": [{"quantity": "the threshold at 0 K of dissociative attachment, with the electron on what is lost, in eV", "methods_and_checks": ["A threshold is the least energy that an electron has to bring for the parts at rest, with no barrier or resonance calculated, and a negative one means that the step gives out energy. Single points in PySCF, in a triple-zeta basis with diffuse functions (quadruple zeta for CCSD(T)), on ωB97X-D3(BJ) structures, with a shared spin–orbit shift and, unless the value is vertical, zero-point energy. A member may never have been made. Each ion has the lowest form that any start reached. Other isomers weren't searched for, and may lie lower. Thresholds of attachment aren't checked against measurements."], "members": [{"member": "e⁻ + In(OiPr) → In + OiPr⁻", "ωB97M-V": 1.72, "PBE0-D3(BJ)": 1.7, "r²SCAN-D4": 1.7, "B2GP-PLYP-D3(BJ)": 1.82, "CCSD(T)": 1.75}, {"member": "e⁻ + InH(OiPr) → InH + OiPr⁻", "ωB97M-V": 0.14, "PBE0-D3(BJ)": 0.22, "r²SCAN-D4": 0.31, "B2GP-PLYP-D3(BJ)": 0.18, "CCSD(T)": 0.11}, {"member": "e⁻ + InH2(OiPr) → InH2 + OiPr⁻", "ωB97M-V": 1.66, "PBE0-D3(BJ)": 1.58, "r²SCAN-D4": 1.53, "B2GP-PLYP-D3(BJ)": 1.71, "CCSD(T)": 1.71}], "agreement": {"margin": 0.05, "all methods": {"on_each_member's_sign": {"agree": 3, "disagree": 0}, "on_each_pair's_order": {"agree": 2, "disagree": 0, "too_close_to_tell": 1}}, "PBE0-D3(BJ) against ωB97M-V": {"on_each_member's_sign": {"agree": 3, "disagree": 0}, "on_each_pair's_order": {"agree": 3, "disagree": 0}, "mean_difference": -0.00667, "mean_absolute_difference_as_percent_of_the_mean_size": 5.1, "mean_absolute_difference_in_changes_between_members_as_percent_of_their_mean_size": 10.1}, "r²SCAN-D4 against ωB97M-V": {"on_each_member's_sign": {"agree": 3, "disagree": 0}, "on_each_pair's_order": {"agree": 3, "disagree": 0}, "mean_difference": 0.00667, "mean_absolute_difference_as_percent_of_the_mean_size": 9.1, "mean_absolute_difference_in_changes_between_members_as_percent_of_their_mean_size": 19.0}, "B2GP-PLYP-D3(BJ) against ωB97M-V": {"on_each_member's_sign": {"agree": 3, "disagree": 0}, "on_each_pair's_order": {"agree": 3, "disagree": 0}, "mean_difference": 0.0633, "mean_absolute_difference_as_percent_of_the_mean_size": 5.4, "mean_absolute_difference_in_changes_between_members_as_percent_of_their_mean_size": 3.8}, "CCSD(T) against ωB97M-V": {"on_each_member's_sign": {"agree": 3, "disagree": 0}, "on_each_pair's_order": {"agree": 2, "disagree": 0, "too_close_to_tell": 1}, "mean_difference": 0.0167, "mean_absolute_difference_as_percent_of_the_mean_size": 3.1, "mean_absolute_difference_in_changes_between_members_as_percent_of_their_mean_size": 5.1}}}, {"quantity": "the threshold at 0 K of dissociative ionisation, in eV", "methods_and_checks": ["A threshold is the least energy that an electron has to bring for the parts at rest, with no barrier or resonance calculated, and a negative one means that the step gives out energy. Single points in PySCF, in a triple-zeta basis with diffuse functions (quadruple zeta for CCSD(T)), on ωB97X-D3(BJ) structures, with a shared spin–orbit shift and, unless the value is vertical, zero-point energy. A member may never have been made. Each ion has the lowest form that any start reached. Other isomers weren't searched for, and may lie lower. The check that follows covers only the members that are marked as within it. On 16 measured thresholds of dissociative ionisation (of halomethanes, three hydrides and three carbonyls), ωB97M-V is off by a mean of 0.25 eV (2.1%), which passes the limit of 3% that was set beforehand, as do its trends."], "members": [{"member": "e⁻ + In(OiPr) → In⁺ + OiPr + 2 e⁻", "ωB97M-V": 9.2, "PBE0-D3(BJ)": 9.15, "r²SCAN-D4": 9.28, "B2GP-PLYP-D3(BJ)": 9.33, "CCSD(T)": 9.33}, {"member": "e⁻ + InH(OiPr) → InH⁺ + OiPr + 2 e⁻", "ωB97M-V": 9.89, "PBE0-D3(BJ)": 9.77, "r²SCAN-D4": 9.86, "B2GP-PLYP-D3(BJ)": 9.9, "CCSD(T)": 9.97}, {"member": "e⁻ + InH2(OiPr) → InH2⁺ + OiPr + 2 e⁻", "ωB97M-V": 10.04, "PBE0-D3(BJ)": 9.92, "r²SCAN-D4": 10.0, "B2GP-PLYP-D3(BJ)": 10.13, "CCSD(T)": 10.21}], "agreement": {"margin": 0.05, "all methods": {"on_each_member's_sign": {"agree": 3, "disagree": 0}, "on_each_pair's_order": {"agree": 3, "disagree": 0}}, "PBE0-D3(BJ) against ωB97M-V": {"on_each_member's_sign": {"agree": 3, "disagree": 0}, "on_each_pair's_order": {"agree": 3, "disagree": 0}, "mean_difference": -0.0967, "mean_absolute_difference_as_percent_of_the_mean_size": 1.0, "mean_absolute_difference_in_changes_between_members_as_percent_of_their_mean_size": 8.3}, "r²SCAN-D4 against ωB97M-V": {"on_each_member's_sign": {"agree": 3, "disagree": 0}, "on_each_pair's_order": {"agree": 3, "disagree": 0}, "mean_difference": 0.00333, "mean_absolute_difference_as_percent_of_the_mean_size": 0.5, "mean_absolute_difference_in_changes_between_members_as_percent_of_their_mean_size": 14.3}, "B2GP-PLYP-D3(BJ) against ωB97M-V": {"on_each_member's_sign": {"agree": 3, "disagree": 0}, "on_each_pair's_order": {"agree": 3, "disagree": 0}, "mean_difference": 0.0767, "mean_absolute_difference_as_percent_of_the_mean_size": 0.8, "mean_absolute_difference_in_changes_between_members_as_percent_of_their_mean_size": 14.3}, "CCSD(T) against ωB97M-V": {"on_each_member's_sign": {"agree": 3, "disagree": 0}, "on_each_pair's_order": {"agree": 3, "disagree": 0}, "mean_difference": 0.127, "mean_absolute_difference_as_percent_of_the_mean_size": 1.3, "mean_absolute_difference_in_changes_between_members_as_percent_of_their_mean_size": 10.7}}}, {"quantity": "the threshold at 0 K of dissociative attachment, with the electron on what remains, in eV", "methods_and_checks": ["A threshold is the least energy that an electron has to bring for the parts at rest, with no barrier or resonance calculated, and a negative one means that the step gives out energy. Single points in PySCF, in a triple-zeta basis with diffuse functions (quadruple zeta for CCSD(T)), on ωB97X-D3(BJ) structures, with a shared spin–orbit shift and, unless the value is vertical, zero-point energy. A member may never have been made. Each ion has the lowest form that any start reached. Other isomers weren't searched for, and may lie lower. Thresholds of attachment aren't checked against measurements."], "members": [{"member": "e⁻ + In(OiPr) → In⁻ + OiPr", "note": "One determinant may give only part of the spin–orbit lowering of the free In⁻, so thresholds that produce it may be too high.", "ωB97M-V": 3.2, "PBE0-D3(BJ)": 2.95, "r²SCAN-D4": 2.92, "B2GP-PLYP-D3(BJ)": 3.36, "CCSD(T)": 3.27}, {"member": "e⁻ + InH(OiPr) → InH⁻ + OiPr", "ωB97M-V": 1.61, "PBE0-D3(BJ)": 1.47, "r²SCAN-D4": 1.53, "B2GP-PLYP-D3(BJ)": 1.71, "CCSD(T)": 1.65}, {"member": "e⁻ + InH2(OiPr) → InH2⁻ + OiPr", "ωB97M-V": 2.02, "PBE0-D3(BJ)": 1.89, "r²SCAN-D4": 1.89, "B2GP-PLYP-D3(BJ)": 2.16, "CCSD(T)": 2.12}], "agreement": {"margin": 0.05, "all methods": {"on_each_member's_sign": {"agree": 3, "disagree": 0}, "on_each_pair's_order": {"agree": 3, "disagree": 0}}, "PBE0-D3(BJ) against ωB97M-V": {"on_each_member's_sign": {"agree": 3, "disagree": 0}, "on_each_pair's_order": {"agree": 3, "disagree": 0}, "mean_difference": -0.173, "mean_absolute_difference_as_percent_of_the_mean_size": 7.6, "mean_absolute_difference_in_changes_between_members_as_percent_of_their_mean_size": 7.5}, "r²SCAN-D4 against ωB97M-V": {"on_each_member's_sign": {"agree": 3, "disagree": 0}, "on_each_pair's_order": {"agree": 3, "disagree": 0}, "mean_difference": -0.163, "mean_absolute_difference_as_percent_of_the_mean_size": 7.2, "mean_absolute_difference_in_changes_between_members_as_percent_of_their_mean_size": 12.6}, "B2GP-PLYP-D3(BJ) against ωB97M-V": {"on_each_member's_sign": {"agree": 3, "disagree": 0}, "on_each_pair's_order": {"agree": 3, "disagree": 0}, "mean_difference": 0.133, "mean_absolute_difference_as_percent_of_the_mean_size": 5.9, "mean_absolute_difference_in_changes_between_members_as_percent_of_their_mean_size": 3.8}, "CCSD(T) against ωB97M-V": {"on_each_member's_sign": {"agree": 3, "disagree": 0}, "on_each_pair's_order": {"agree": 3, "disagree": 0}, "mean_difference": 0.07, "mean_absolute_difference_as_percent_of_the_mean_size": 3.1, "mean_absolute_difference_in_changes_between_members_as_percent_of_their_mean_size": 3.8}}}]}